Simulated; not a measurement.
{"formula": "Si", "space_group": "P2_1/m", "property": "spin–orbit splittings at the band edges", "method": {"name": "r²SCAN with spin–orbit coupling", "program": "dft", "known_error": "In our tests on 11 semiconductors with no atom heavier than tellurium, r²SCAN's split-off energies were typically 5% under the measured ones (in Carrier and Wei, arXiv:cond-mat/0403409), while its gaps are usually too narrow, and its spin splittings have had only one test against measurement (Sakano et al., arXiv:1205.3005)."}, "notes": ["The bands, and so the gap, were made self-consistent with spin–orbit coupling, with no atom moved.", "The crystal has an inversion, which with time reversal keeps every level twofold, so no band's spins are split.", "Coordinates of k are in the reciprocal axes of the conventional cell."], "caution": "The crystal's structure or ground state is in some doubt; see the notes after the results.", "values": {"r²SCAN_gap_without_the_coupling_eV": 1.01, "r²SCAN_gap_with_the_coupling_eV": 1.01, "valence_top_at": "Γ", "conduction_bottom_at": "zone-boundary point k = (0.5, 0, −0.5)", "valence_spin_splitting_meV": 0, "valence_spin_splitting_coefficient_α_eV_Å": 0, "conduction_spin_splitting_meV": 0, "conduction_spin_splitting_coefficient_α_eV_Å": 0}, "measured": ["Measured on Si (diamond cubic, Fd-3m): band gap 1.12 eV (300 K, absorptance spectroscopy with Tauc analysis).", "Measured on Si (phase not stated): band gap 1.12 eV (near room temperature).", "Measured on Si (Fd-3m): band gap 1.11 eV (300 K)."], "structure": {"cell": {"a": 6.631, "b": 3.844, "c": 14.768, "beta": 98.49}, "sites": [["Si", "2e", 0.011, 0.25, 0.2871], ["Si", "2e", 0.2303, 0.25, 0.9219], ["Si", "2e", 0.2835, 0.25, 0.0832], ["Si", "2e", 0.4811, 0.25, 0.6951], ["Si", "2e", 0.5367, 0.25, 0.8586], ["Si", "2e", 0.7081, 0.25, 0.3538], ["Si", "2e", 0.8102, 0.25, 0.6527], ["Si", "2e", 0.8944, 0.25, 0.5021], ["Si", "2e", 0.9581, 0.25, 0.1277]], "relaxed_in": "r²SCAN", "starting_structure": "a calculated one from the Open Quantum Materials Database"}, "ground_state": {"method": "r²SCAN", "program": "dft", "energy_above_hull_meV_per_atom": 37, "magnetic_order": "none"}, "notes_on_the_results": {"notes": ["Without the coupling, neither edge is a threefold level that lies clear of the other bands, so no split-off energy is given.", "The remaining notes are on the crystal's structure and ground state.", "Another structure of this formula, a measured one (COD 4104917) in space group Fd-3m, lies 37 meV per atom below the crystal.", "At its size, the gap in r²SCAN is typically 20 to 40% too narrow, by our tests, and can be under half the real one."]}, "run_times": {"this_property": ["r²SCAN+SOC single point with band energies (18 atoms, 30 k-points, with a search for the band edges over many further k-points): 15 s on 16 vCPUs (AMD EPYC)."]}}